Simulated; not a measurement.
{"formula": "TaNbPt14", "space_group": "P4/mmm", "property": "relaxed structure and formation energy", "method": {"name": "r²SCAN", "program": "our DFT code", "known_error": "On alloys and other crystals with few anions or none in our tests, it missed measured formation enthalpies by 0.05 eV per atom and volumes by 1.5% on average. Its competing phases and elements may have used any of our builds. Put on one zero, their energies agreed within 0.13 meV per atom in nine of ten, but about one magnetic run in fifty ended in another state."}, "notes": ["A learned potential took the relaxation's first steps, and DFT finished it. No distortion of lower symmetry was looked for, except any that an order of spins or orbitals brings, so the crystal may be unstable against one.", "The values with spin–orbit coupling rest on a further run, with no atom moved. All the others leave it out. In our tests on six compounds, our DFT code and VASP differed by 0.01 eV per atom on average in the coupling's effect on the formation energy.", "The hull is built from a list of measured and predicted phases of these elements, in the same method. Most of those were relaxed by a learned potential and then loosely by DFT, which in a few left the potential's cell as it was.", "In our tests the cohesive energies of 22 transition metals missed by 0.4 eV per atom on average, and a compound carries its elements' errors in proportion.", "The states at the Fermi level are averaged over about 0.1 eV.", "A label such as Pt1 counts that element's sites, in the structure's order.", "The formation energy is relative to bcc Ta, bcc Nb and fcc Pt.", "Our list of phases has no other structure of this formula, so none was compared."], "values": {"formation_energy_eV_per_atom": -0.423, "energy_above_hull_meV_per_atom": 40, "cohesive_energy_eV_per_atom": 6.29, "band_gap_eV": 0.0, "states_at_fermi_level_per_eV_per_atom": 0.78, "unenhanced_sommerfeld_coefficient_mJ_per_K2_per_mol_of_atoms": 1.85, "density_g_per_cm3": 20.16, "volume_Å3_per_atom": 15.47, "magnetic_order": "none", "formation_energy_with_spin_orbit_eV_per_atom": -0.402, "band_gap_with_spin_orbit_eV": 0.0, "states_at_fermi_level_with_spin_orbit_per_eV_per_atom": 0.85, "dimensions_of_bonding": 3, "is_polar": false, "nearest_neighbours_Å": {"Ta–Pt": 2.75, "Nb–Pt": 2.76, "Pt–Pt": 2.76}, "neighbours": {"Ta": "12 Pt (8 at 2.75 and 4 at 2.79 Å) [cuboctahedron]", "Nb": "12 Pt (8 at 2.76 and 4 at 2.79 Å) [cuboctahedron]", "Pt1, Pt2 and Pt3": "12 Pt at 2.79 to 2.85 Å [cuboctahedron]", "Pt4": "8 Pt at 2.76 Å, 2 Ta at 2.79 Å and 2 Nb at 2.79 Å [cuboctahedron]", "Pt5": "1 Ta at 2.75 Å, 10 Pt at 2.76 to 2.85 Å and 1 Nb at 2.76 Å [cuboctahedron]"}, "shortest_distances_of_other_pairs_Å": {"Ta–Nb": 3.95}, "lowest_mixture_of_other_formulas": [{"formula": "TaPt8", "space_group": "I4/mmm", "share_of_atoms": 0.562, "formation_energy_eV_per_atom": -0.445, "structure_is_by_analogy": true}, {"formula": "NbPt8", "space_group": "I4/mmm", "share_of_atoms": 0.338, "formation_energy_eV_per_atom": -0.415, "structure_is_by_analogy": true}, {"formula": "NbPt3", "space_group": "Pmmn", "share_of_atoms": 0.1, "formation_energy_eV_per_atom": -0.724, "structure_is_from": "the Materials Project"}], "energy_above_that_mixture_meV_per_atom": 40}, "structure": {"cell": {"a": 5.581, "c": 7.949}, "sites": [["Ta", "1a", 0, 0, 0], ["Nb", "1c", 0.5, 0.5, 0], ["Pt", "1b", 0, 0, 0.5], ["Pt", "1d", 0.5, 0.5, 0.5], ["Pt", "2e", 0, 0.5, 0.5], ["Pt", "2f", 0, 0.5, 0], ["Pt", "8r", 0.2498, 0.2498, 0.242]], "relaxed_in": "r²SCAN", "before_relaxation": {"source": "a calculated one from the Alexandria database", "space_group": "P4/mmm", "cell": {"a": 5.658, "c": 7.914}, "sites": [["Ta", "1a", 0, 0, 0], ["Nb", "1c", 0.5, 0.5, 0], ["Pt", "1b", 0, 0, 0.5], ["Pt", "1d", 0.5, 0.5, 0.5], ["Pt", "2e", 0, 0.5, 0.5], ["Pt", "2f", 0, 0.5, 0], ["Pt", "8r", 0.2495, 0.2495, 0.2431]]}}, "notes_on_the_results": {"notes": ["No lower state came from starting with parallel or opposed spins."]}, "run_times": {"relaxation_and_ground_state": ["The learned potential PET-MAD, first guess at the structure, which DFT may not use (16 atoms): 18 s on 4 vCPUs (AMD EPYC).", "Our DFT code, r²SCAN single point, 20 runs (16 atoms): from 20 s (36 k-points, spin-polarised) to 1.9 min (150 k-points, spin-polarised, light settings) on 4 vCPUs (Intel Xeon), summing to 18 min.", "Our DFT code, r²SCAN single point, 3 runs (16 atoms): from 34 s (150 k-points, spin-polarised, light settings) to 37 s (864 k-points) on 16 vCPUs (Intel Xeon), summing to 1.8 min.", "Our DFT code, r²SCAN relaxation, 2 runs (16 atoms): 15 s (150 k-points, 5 steps) and 36 s (864 k-points, 4 steps) on 16 vCPUs (Intel Xeon).", "Our DFT code, r²SCAN single point with band energies (16 atoms, 245 k-points, bands at 108 k-points): 24 s on 16 vCPUs (Intel Xeon).", "Our DFT code, r²SCAN single point with density of states (16 atoms, 72 k-points, 576-point k-mesh for the density of states): 14 s on 16 vCPUs (Intel Xeon).", "Our DFT code, r²SCAN+SOC single point with density of states (16 atoms, 72 k-points, 576-point k-mesh for the density of states): 69 s on 16 vCPUs (Intel Xeon).", "Together these used 2.4 vCPU-hours."]}}